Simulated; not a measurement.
{"formula": "Ho4O4(BO3)Cl", "space_group": "P2_1/c", "property": "band gap", "method": {"name": "HSE06, without phonons or spin–orbit coupling", "program": "our DFT code"}, "notes": ["Real 4f levels can lie within the gap, and absorb light below it.", "Coordinates of k are in the reciprocal axes of the conventional cell.", "The remaining notes are on the crystal's structure and ground state.", "Ho is calculated as trivalent, with its 4f electrons held in the core, so their moment and levels are left out. Its PAW file is pslibrary's, regenerated with an added f projector that was set by agreement with VASP."], "values": {"band_gap_eV": 6.47, "gap_type": "direct", "valence_top_at": "Γ", "conduction_bottom_at": "Γ", "least_direct_gap_eV": 6.47}, "structure": {"cell": {"a": 8.517, "b": 7.958, "c": 12.129, "beta": 119.74}, "sites": [["Ho", "4e", 0.0701, 0.14, 0.4197], ["Ho", "4e", 0.0742, 0.6172, 0.4079], ["Ho", "4e", 0.2967, 0.124, 0.7785], ["Ho", "4e", 0.319, 0.6141, 0.7795], ["B", "4e", 0.369, 0.1317, 0.0864], ["O", "4e", 0.0395, 0.1222, 0.5971], ["O", "4e", 0.075, 0.6209, 0.5928], ["O", "4e", 0.1802, 0.1176, 0.2827], ["O", "4e", 0.1891, 0.6377, 0.2731], ["O", "4e", 0.273, 0.1096, 0.957], ["O", "4e", 0.384, 0.2086, 0.6329], ["O", "4e", 0.4385, 0.5015, 0.6671], ["Cl", "4e", 0.383, 0.6534, 0.0318]], "relaxed_in": "r²SCAN", "starting_structure": "a calculated one from the Materials Project"}, "ground_state": {"method": "r²SCAN", "program": "our DFT code", "energy_above_hull_meV_per_atom": 0, "band_gap_eV": 5.39, "magnetic_order_without_4f_moments": "none"}, "notes_on_the_results": {"notes": ["The conduction bands are as low at a point near k = (0.42, 0, −0.53), to within 0.01 eV."], "on_the_method": {"known_error": "In our tests on 19 crystals other than halides to which it gave over 6 eV, HSE06 missed the measured gap, mostly an edge of absorption, by 0.65 eV on average, and was usually too narrow."}}, "run_times": {"this_property": ["Our DFT code, HSE06 single point with band energies (52 atoms, 12 k-points, bands at 7 k-points): 13 min on 32 vCPUs (AMD EPYC)."]}}